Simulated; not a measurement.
{"material": "amorphous Sb₁₉Se₄₇S₃₄", "family": "selector and phase-change alloys", "design": {"base": "Se", "second": "S", "second_percent": 34, "third": "Sb", "third_percent": 19, "fourth": null, "fourth_percent": 0}, "nominal_atomic_percent": {"S": 34.0, "Sb": 19.0, "Se": 47.0}, "method": "One cell of this glass. A learned potential (a NEP) made a melt of about 100 atoms at 1400 K. The DFT code then cooled it on r²SCAN+rVV10's own forces, from 1200 to 300 K at 14 K/ps under 0.3 GPa, at Γ, with large-core PAW datasets, a cutoff of 300 eV, a smearing of 0.15 eV, steps of 7 fs and a loose convergence of the electrons. It then relaxed the atoms and the volume at 0 K, with its usual datasets. One cell's values scatter about the glass's. The load was chosen to bring six trial glasses near their measured densities when a learned potential cooled them. So fast a quench leaves more disorder than a real glass has, and the composition may really crystallise or unmix. The DFT code calculated the cells in r²SCAN+rVV10 at Γ, without spin. A cell counts as relaxed if no force is over 0.15 eV/Å. A learned potential proposes how the ions follow a strain or a field, and directions in which it slides are pinned. That can leave one cell's modulus a fifth too high. The moduli are Voigt's averages, an upper bound. Neighbours are counted within 0.4 Å of the sum of their covalent radii but not across four-membered rings, and their means are over the atoms. The mean bond length averages each kind of bond's median. The formation energy is from the elements' crystals, in the same build and at the same cutoff but on their own k-meshes, with no correction. The electrons' responses are plain r²SCAN's. ε∞ and the Born charges are by perturbation theory, on a shifted 2×2×2 mesh. The spectrum is the DFT code's, of independent electrons on a 2×2×2 mesh, with the empty bands raised by HSE06's shift. Tauc's line is fitted where α is 100,000 to 400,000 per cm. The index is at 1550 nm, from that spectrum alone. The index leaves out the defects' absorption, below the Tauc gap or under 0.25 eV in r²SCAN. From that cut up to the foot of the range of Tauc's fit, or to 0.2 eV above the cut if that is higher, ε₂ is capped by a curve of Tauc's form, (1 − cut/E)², which is scaled to meet the spectrum there, so that ε₂ falls to zero with no step. That shape is a choice. The cut, and the share of ε₂ that the cap keeps, are the whole glass's. A nearly gapless cell's index can be a fifth from the others'.", "check_against_measurements": "None of these values has been checked against measurements.", "atoms_in_the_cell": {"S": 33, "Sb": 18, "Se": 46}, "density_g_per_cm3": 3.911, "youngs_modulus_gpa": null, "mean_coordination": 2.186, "mean_bond_length_angstrom": 2.402, "formation_energy_ev_per_atom": -0.032, "static_dielectric_constant": 9.347, "refractive_index": 2.556, "tauc_gap_ev": null, "bulk_modulus_gpa": null, "shear_modulus_gpa": null, "electronic_dielectric_constant": 6.734, "hse06_gap_between_levels_at_gamma_ev": 2.041, "failures": [], "structure_relaxed_by_dft": {"cubic_cell_side_angstrom": 14.297, "positions_angstrom": {"S": [[3.206, 9.281, 14.175], [2.746, 12.124, 1.376], [10.597, 0.228, 5.392], [11.9, 0.179, 1.883], [14.133, 10.435, 9.612], [7.218, 8.499, 5.686], [8.758, 11.61, 10.535], [5.787, 12.902, 3.315], [0.974, 1.427, 6.845], [14.168, 13.441, 4.543], [1.782, 5.753, 6.665], [9.806, 7.975, 12.32], [5.182, 0.205, 13.805], [13.459, 10.44, 3.19], [6.16, 2.252, 10.675], [11.01, 9.667, 12.129], [14.266, 13.965, 9.898], [10.675, 3.998, 5.132], [9.457, 7.833, 0.046], [9.846, 11.273, 12.457], [4.436, 6.856, 4.753], [8.623, 13.565, 0.737], [5.186, 8.33, 5.992], [10.654, 0.536, 10.33], [3.823, 4.901, 11.409], [8.248, 7.032, 6.688], [4.968, 10.58, 8.36], [3.375, 6.801, 12.02], [9.769, 10.739, 9.087], [12.86, 9.022, 8.825], [5.714, 13.179, 10.45], [5.331, 9.568, 10.093], [1.472, 0.444, 13.799]], "Sb": [[5.102, 11.308, 11.884], [10.841, 8.019, 4.197], [7.544, 9.399, 0.279], [6.83, 5.498, 9.34], [1.404, 9.846, 12.541], [12.75, 1.654, 9.649], [3.362, 0.948, 1.02], [4.423, 0.675, 11.525], [14.137, 5.73, 2.103], [7.102, 3.234, 12.714], [5.222, 12.805, 5.73], [12.582, 12.278, 10.408], [11.781, 12.968, 3.92], [12.975, 4.973, 11.529], [12.956, 9.982, 6.512], [10.688, 1.012, 12.747], [2.82, 6.881, 0.133], [0.49, 13.058, 1.015]], "Se": [[9.737, 3.406, 12.552], [7.563, 6.42, 2.668], [8.277, 14.223, 12.92], [13.308, 2.433, 12.076], [6.743, 2.734, 7.195], [2.047, 3.694, 3.94], [5.958, 7.638, 1.467], [1.159, 9.303, 3.139], [3.888, 5.224, 6.149], [2.748, 10.77, 8.234], [9.77, 0.855, 1.766], [8.374, 4.806, 1.183], [0.227, 6.901, 14.097], [13.827, 11.288, 13.682], [12.154, 5.763, 7.866], [6.74, 4.116, 5.304], [11.086, 4.737, 9.755], [11.535, 5.725, 1.957], [7.206, 5.71, 11.898], [3.631, 3.528, 0.545], [7.048, 2.917, 1.827], [0.583, 4.688, 9.756], [13.118, 7.588, 5.323], [1.977, 3.677, 11.41], [11.249, 12.233, 8.14], [8.699, 13.63, 4.665], [11.47, 3.648, 3.139], [7.758, 2.41, 3.956], [8.39, 10.383, 2.514], [4.209, 3.712, 2.808], [7.656, 12.743, 6.631], [6.064, 10.728, 2.953], [11.984, 9.279, 2.079], [4.387, 0.99, 5.454], [1.988, 9.164, 6.722], [10.478, 10.117, 5.705], [3.074, 1.188, 7.422], [14.234, 3.408, 0.94], [12.523, 3.977, 6.423], [8.491, 3.671, 8.479], [0.721, 2.158, 2.821], [2.613, 11.918, 11.597], [1.798, 7.274, 8.22], [2.554, 11.138, 3.355], [14.264, 13.735, 6.761], [8.39, 7.542, 8.844]]}}, "notes_on_the_results": {"why_null": "Values of tauc_gap_ev that aren't known to be sound are left out. Values of youngs_modulus_gpa, bulk_modulus_gpa and shear_modulus_gpa that aren't known to be sound are left out."}, "run_times": ["melt and quench on a learned NEP in LAMMPS, and an anneal on PET-MAD-S 1.6, of which only 4 hot melts are used here, 6 runs (97 to 103 atoms): 668 to 803 s each on 4 vCPUs (AMD EPYC, Intel Xeon).", "r²SCAN+rVV10 dynamics in the DFT code, for one of a quench's four stages, 16 runs (97 to 103 atoms): 248 to 558 s each on one H100.", "r²SCAN+rVV10 relaxation, 4 runs (97 to 103 atoms): 118 to 965 s each on 8 vCPUs (AMD EPYC, Intel Xeon).", "r²SCAN optical spectrum and HSE06 levels in the DFT code, 4 runs (97 to 103 atoms): 160 to 375 s each on 16 vCPUs (AMD EPYC, Intel Xeon).", "r²SCAN+rVV10 elastic constants in the DFT code, with the ions' moves proposed by the learned potential PET-MAD-S 1.6, 4 runs (97 to 103 atoms): 169 to 353 s each on 16 vCPUs (AMD EPYC, Intel Xeon).", "r²SCAN response to a field in the DFT code, 4 runs (97 to 103 atoms): 18 to 24 s each on one H100.", "r²SCAN+rVV10 force constants in the DFT code, along moves proposed by the learned potential PET-MAD-S 1.6, 4 runs (97 to 103 atoms): 174 to 906 s each on 16 vCPUs (Intel Xeon)."]}